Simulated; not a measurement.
{"title": "Ordered monolayers of R–PO(OH)₂ (R = 11-aminoundecyl) on bare monoclinic WO₃(001)", "method": "Plane-wave PAW DFT in VASP 6.6.1, at 0 K with no vibrations. rev-vdW-DF2 relaxed the structures, and r²SCAN+rVV10, optB88-vdW and BEEF-vdW are single points on those. The three vdW-DFs use VASP's recommended PAW datasets at 500 eV, and r²SCAN+rVV10 harder ones at 600 eV. The single points have real-space projectors, a dipole correction and on a metal a finer mesh of k-points than the relaxations. Smearing is Gaussian, of 0.15 eV on a metal and otherwise 0.03, and energies are extrapolated to none. At each density, rigid molecules with extended chains were packed from random starts, the learned potential PET-MAD-S with D3 relaxed and varied the best of those, and DFT relaxed the lowest few. The free molecule is the lowest of up to four conformers, with its chain extended. A second search on the potential began from the lowest arrangements of the heads and their protons that it had found with ethyl tails.", "known_errors": "This kind of calculation missed our marks against measured monolayers, each of which was compared at its measured density, or else at the one with the lowest energy per molecule. For 33 layers the change of work function was off by 0.5 to 0.6 eV (69 to 87%, by the functional), mostly too negative, which is about as poor as guessing one value. Only 8 of those were measured from a clean face, and there rev-vdW-DF2 was off by 0.4 eV (56%). The tilts of 22 were off by 23° (109%), mostly too large. The thicknesses of 13 were off by 18%, and the densities of 18 by 19%, both mostly too small. The energies are unchecked. A second, harder search of 55 random layers found a packing over 0.1 eV lower for 3 of them, by up to 0.3 eV (16%). It moved their changes of work function, which depend strongly on the packing, by about 0.14 eV (12%) on average, and by up to 1.6 eV. Finer k-points moved 16 layers' energies by at most 0.02 eV (0.3% on average). The layer is a perfect crystal with at most three molecules in its cell, on a flat face. So small a cell can space the heads unevenly, which overstates a layer's crowding. A real layer has disordered chains, domains and pinholes, and may rebuild the face, as thiolates do on Cu, Ag and Au by binding adatoms. The search started from the stated form of the head, with acidic protons free to move, so another form may be lower. No barrier to forming the layer, or to its falling apart, was calculated. The energies leave out the entropy that a gas loses on binding, and any solvent, so they don't by themselves say which density forms. ", "face": {"name": "bare monoclinic WO₃(001)", "made": "The slab was cut from the bulk crystal, with 4 layers of octahedra, of which the lowest 2 are held. Half of the outer W keep their upright O. Its back is bare and relaxed. It keeps the lattice constants of r²SCAN+rVV10, and was relaxed again in each layer's own cell.", "caveat": "The crystal's relaxed lattice is up to 2.5% from the measured one (Acta Cryst. B 25, 1420), and the slab's W planes lie 3 to 4% further apart than in that relaxed crystal."}, "molecule": {"formula": "C₁₁H₂₆NO₃P", "smiles": "OP(=O)(O)CCCCCCCCCCCN", "R": "11-aminoundecyl"}, "equation": "R–PO(OH)₂ → RPO₃H* + H*", "notation": "* marks what is on the face, and a negative energy is downhill from the clean face and the gas. The H* is on one of the face's anions. A tilt is from the face's normal, and the thickness runs from the clean face's highest atom to each molecule's highest, both other than H, and is averaged over the cell's molecules. The change of work function is that of the vacuum level over the face, against that under the slab. It leaves out band bending.", "layers": [{"molecules_per_nm²": 3.69, "area_per_molecule_Å²": 27.1, "molecules_in_the_cell": 2, "k_points": "2×2", "energy_of_the_equation_per_molecule_eV": {"rev-vdW-DF2": -2.8, "r²SCAN+rVV10": -2.98, "optB88-vdW": -3.36, "BEEF-vdW": -2.04}, "energy_per_area_in_rev-vdW-DF2_eV_per_nm²": -10.3, "change_of_work_function_eV": {"rev-vdW-DF2": -1.72, "r²SCAN+rVV10": -1.74, "optB88-vdW": -1.73, "BEEF-vdW": -1.72}, "tilt_of_each_tail_degrees": [49, 49], "thickness_Å": 11.3, "gauche_bonds_within_the_cell's_tails": 0, "each_molecule's_bonds_to_the_face_Å": ["O–W 2.21", "O–W 2.20"], "packings_relaxed_with_the_potential": 476, "DFT's_other_packings_above_it_eV_per_molecule": [0.0, 0.01], "doubts": ["Some of these results are doubtful; see the notes after them."], "notes_on_the_results": {"doubts": ["Protons moved as it relaxed. In each cell the molecules have given none to the face, where by the equation they give 2. The values are of the relaxed structure."]}}, {"molecules_per_nm²": 1.84, "area_per_molecule_Å²": 54.2, "molecules_in_the_cell": 1, "k_points": "2×2", "energy_of_the_equation_per_molecule_eV": {"rev-vdW-DF2": -2.81, "r²SCAN+rVV10": -2.96, "optB88-vdW": -3.31, "BEEF-vdW": -2.24}, "energy_per_area_in_rev-vdW-DF2_eV_per_nm²": -5.2, "change_of_work_function_eV": {"rev-vdW-DF2": -1.11, "r²SCAN+rVV10": -1.13, "optB88-vdW": -1.12, "BEEF-vdW": -1.12}, "tilt_of_each_tail_degrees": [70], "thickness_Å": 6.3, "gauche_bonds_within_the_cell's_tails": 0, "each_molecule's_bonds_to_the_face_Å": ["O–W 2.13"], "packings_relaxed_with_the_potential": 239, "DFT's_other_packings_above_it_eV_per_molecule": [0.01, 0.01], "doubts": ["Some of these results are doubtful; see the notes after them."], "notes_on_the_results": {"doubts": ["Protons moved as it relaxed. In each cell the molecules have given none to the face, where by the equation they give 1. The values are of the relaxed structure."]}}], "between_the_densities": {"molecules_per_nm²_with_the_lowest_energy_per_molecule": {"rev-vdW-DF2": 1.84, "r²SCAN+rVV10": 3.69, "optB88-vdW": 3.69, "BEEF-vdW": 1.84}, "one_density_is_within_0.05_eV_of_the_lowest_in_every_method": false, "energy_of_each_added_molecule_eV": {"from 1.84 to 3.69 per nm²": {"rev-vdW-DF2": -2.8, "r²SCAN+rVV10": -3.0, "optB88-vdW": -3.4, "BEEF-vdW": -1.8}}, "note": "An added molecule's energy is a small difference between two layers, which magnifies their errors several times."}, "structure_of_one_layer": {"molecules_per_nm²": 3.69, "cell_Å": [[5.187, 5.208, 0.0], [-5.229, 5.208, 0.0], [0.0, 0.0, 54.0]], "atoms_Å": ["O -0.80 6.32 1.00 held", "O -1.10 1.44 1.01 held", "O 2.88 4.85 2.70 held", "O -2.56 7.49 2.78 held", "O -4.86 5.13 2.78 held", "W 4.05 6.33 2.66 held", "W -1.08 6.26 2.66 held", "O -2.29 4.81 2.75 held", "O 0.05 7.77 3.19 held", "W -3.74 3.76 3.41 held", "W 1.56 3.66 3.41 held", "O 0.37 5.11 3.17 held", "O 2.63 7.51 3.17 held", "O 0.11 2.53 3.24 held", "O 4.07 5.95 4.96 held", "O -1.42 6.23 4.98 held", "O 1.92 3.69 5.10 held", "O -3.69 4.07 5.10 held", "O 0.40 7.39 6.67 held", "O -2.21 2.54 6.73 held", "O 0.05 4.71 6.72 held", "W -1.01 6.20 6.66 held", "W -1.07 1.10 6.66 held", "O 0.46 2.13 6.73 held", "O 2.63 5.15 7.22 held", "W 1.60 3.62 7.29 held", "W -3.71 3.69 7.29 held", "O -0.02 9.96 7.22 held", "O -2.19 7.70 7.23 held", "O -2.53 5.11 7.28 held", "O -0.68 6.24 8.86 held", "O -0.98 1.37 8.87 held", "O 1.49 8.46 9.00", "O 1.21 3.58 9.01", "O 3.14 4.64 10.56", "O -2.56 7.24 10.66", "O -4.63 5.14 10.68", "W 4.21 6.17 10.60", "W -1.02 6.16 10.60", "O -2.03 4.60 10.62", "O 0.01 7.75 11.13", "W 1.58 8.76 11.15", "W 1.60 3.58 11.16", "O 0.56 5.15 11.10", "O 2.65 7.22 11.07", "O 0.08 2.50 11.19", "O 4.17 5.87 12.78", "O -1.29 6.06 12.80", "O 2.00 3.58 12.88", "O -3.48 3.86 12.89", "O 0.63 7.13 14.48", "O -1.96 2.46 14.68", "O 0.12 4.49 14.61", "W -0.91 6.07 14.53", "W 4.30 6.11 14.53", "O 0.68 1.91 14.58", "O 2.71 5.08 15.01", "W 1.71 3.49 15.07", "W 1.65 8.70 15.02", "O 0.06 9.71 14.86", "O -1.97 7.63 14.98", "O -2.48 5.04 15.10", "O 1.50 8.44 16.78", "O 1.46 3.44 16.83", "O -1.73 4.21 18.13", "P -1.32 5.72 17.98", "O -0.56 6.08 16.72", "O -2.67 6.53 18.15", "C -0.35 5.89 19.49", "C 0.26 7.25 19.84", "C 1.11 7.15 21.10", "C 1.68 8.49 21.55", "C 2.61 8.36 22.76", "C 3.17 9.70 23.27", "C 4.14 9.54 24.44", "C 4.69 10.86 24.96", "C 5.68 10.70 26.11", "C 6.20 12.03 26.65", "C 7.24 11.88 27.75", "N 7.66 13.20 28.24", "H -2.86 7.34 17.60", "H -1.04 5.55 20.29", "H 0.44 5.12 19.42", "H -0.55 7.99 19.98", "H 0.88 7.60 19.00", "H 1.94 6.44 20.91", "H 0.52 6.71 21.93", "H 2.23 8.96 20.71", "H 0.85 9.19 21.80", "H 3.46 7.69 22.50", "H 2.08 7.86 23.59", "H 2.33 10.36 23.56", "H 3.69 10.22 22.44", "H 3.62 9.00 25.26", "H 4.98 8.88 24.14", "H 3.85 11.51 25.29", "H 5.18 11.41 24.13", "H 5.22 10.13 26.94", "H 6.54 10.08 25.76", "H 5.36 12.64 27.03", "H 6.65 12.61 25.81", "H 8.08 11.25 27.38", "H 6.80 11.32 28.60", "H 8.13 13.72 27.50", "H 8.34 13.11 29.00", "O 4.47 6.29 16.72", "P 4.05 5.40 17.87", "O 2.51 5.44 18.21", "O 4.29 3.86 17.59", "C 4.94 5.76 19.39", "C 5.19 7.19 19.85", "C 6.17 7.16 21.03", "C 6.70 8.51 21.50", "C 7.71 8.37 22.64", "C 8.27 9.69 23.16", "C 9.26 9.50 24.31", "C 9.82 10.82 24.85", "C 10.80 10.64 26.01", "C 11.32 11.97 26.55", "C 12.33 11.81 27.69", "N 12.73 13.13 28.20", "H 5.21 3.59 17.28", "H 4.43 5.17 20.17", "H 5.92 5.27 19.22", "H 4.24 7.68 20.13", "H 5.61 7.78 19.02", "H 7.03 6.53 20.74", "H 5.69 6.64 21.89", "H 7.18 9.03 20.64", "H 5.86 9.16 21.82", "H 8.55 7.72 22.30", "H 7.23 7.82 23.47", "H 7.44 10.34 23.50", "H 8.76 10.24 22.33", "H 8.77 8.95 25.13", "H 10.10 8.86 23.98", "H 8.98 11.46 25.18", "H 10.32 11.37 24.03", "H 10.32 10.07 26.83", "H 11.65 10.02 25.67", "H 10.48 12.59 26.91", "H 11.80 12.55 25.73", "H 13.18 11.19 27.34", "H 11.86 11.25 28.52", "H 13.22 13.66 27.48", "H 13.38 13.04 28.98", "H 1.98 4.77 17.67", "H 2.69 9.03 17.58"]}, "run_times": ["rev-vdW-DF2 relaxation of a molecule in VASP, with the learned potential PET-MAD-S choosing the steps, 4 runs (42 atoms): 250 to 518 s each on 32 vCPUs (AMD EPYC, Intel Xeon).", "single points of a molecule in VASP, in rev-vdW-DF2, optB88-vdW, BEEF-vdW (42 atoms): 497 s on 32 vCPUs (AMD EPYC).", "single points of a molecule in VASP, in r²SCAN+rVV10 (42 atoms): 528 s on 32 vCPUs (Intel Xeon).", "search over packings with the learned potential PET-MAD-S and D3, 10 runs (90 to 148 atoms): 828 to 1,714 s each on 32 vCPUs (AMD EPYC, Intel Xeon).", "rev-vdW-DF2 relaxation in VASP, with the learned potential PET-MAD-S choosing the steps, 9 runs (64 to 148 atoms): 962 to 5,679 s each on 32 vCPUs (AMD EPYC, Intel Xeon).", "single points in VASP, in rev-vdW-DF2, optB88-vdW, BEEF-vdW, 3 runs (64 to 148 atoms): 714 to 1,150 s each on 32 vCPUs (AMD EPYC).", "single points in VASP, in r²SCAN+rVV10, 3 runs (64 to 148 atoms): 1,217 to 1,438 s each on 32 vCPUs (AMD EPYC, Intel Xeon).", "single points in VASP, in rev-vdW-DF2, with spin, 2 runs (106 to 148 atoms): 526 to 1,065 s each on 32 vCPUs (AMD EPYC).", "search over packings with the learned potential PET-MAD-S and D3, 10 runs (77 to 106 atoms): 427 to 668 s each on 16 vCPUs (AMD EPYC, Intel Xeon)."]}